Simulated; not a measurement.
{"formula": "MgNiRh4In2", "space_group": "P4/mmm", "property": "optical response and colour of a metal", "method": {"name": "r²SCAN", "program": "dft", "known_error": "In our tests on 21 metals, its reflectance near 633 nm missed the measured one by 4 percentage points in the median, but by 19 to 28 in copper, TiN and AuAl₂, and in an earlier test by 38 in VN."}, "notes": ["The spectrum is that of independent particles, without local fields or spin–orbit coupling. The free electrons' damping isn't calculated, but taken as 0.1 eV. The transitions between bands are smeared by 0.1 eV, and their lifetimes, which would smooth peaks and dips, are left out.", "A reflectance is a flat surface's at normal incidence, and the colour is that of its mirror reflection in daylight. They and ε are means over polarisations. The film is free-standing and has that mean ε, and the sunlight is AM1.5G. The sphere is far smaller than the wavelength, and a value for a range is a mean over photon energy.", "These are the figures of the magnetic order that is given, and can change much with that order. The plasma energy and colour can be far off if the moments are false.", "The lowest plasmon is taken as the first energy at which ε₁ rises through zero with an ε₂ under 2, or under 5 if that zero is sharp. The strongest peak of energy loss can lie far higher. Over 8 eV ε₁ often grazes zero, so the plasmon can be many eV wide, and another zero could have counted. Its energy hasn't been tested against measurement.", "The remaining notes are on the crystal's structure and ground state.", "r²SCAN can give a metal moments that are too large, or that the real one lacks, and can choose the wrong order."], "values": {"unscreened_plasma_energy_of_free_electrons_eV": 4.01, "least_unscreened_plasma_energy_over_polarisations_eV": 3.78, "polarisation_of_plasmon_and_onset": "none, as they are those of the mean ε", "lowest_plasmon_eV": 13.64, "interband_onset_eV": null, "reflectance_percent": {"450 nm": 56, "550 nm": 58, "633 nm": 59, "650 nm": 59}, "permittivity_at_633_nm": {"ε1": -3.5, "ε2": 24}, "interband_ε2": {"0.5 eV": 31, "0.75 eV": 38, "1 eV": 44, "1.25 eV": 38, "1.5 eV": 29, "2 eV": 23, "3 eV": 11, "5 eV": 6.7}, "plasmonic_quality_−ε1/ε2_at_633_nm": 0.14, "colour_CIELAB": {"L*": 81, "a*": 0, "b*": 2, "C*": 2}, "sunlight_absorbed_by_an_opaque_piece_percent": 40, "daylight_through_a_10_nm_film_percent": 22, "width_of_hyperbolic_range_eV": 0.0, "absorption_of_a_small_sphere_in_water_um2_per_um3": {"400 to 700 nm": 17, "700 to 1350 nm": 4.4}, "mean_interband_ε2_from_800_to_2500_nm": 37}, "structure": {"cell": {"a": 4.398, "c": 6.224}, "sites": [["Mg", "1a", 0, 0, 0], ["Ni", "1d", 0.5, 0.5, 0.5], ["Rh", "4i", 0, 0.5, 0.2589], ["In", "1b", 0, 0, 0.5], ["In", "1c", 0.5, 0.5, 0]], "relaxed_in": "r²SCAN", "starting_structure": "a calculated one from the Open Quantum Materials Database"}, "ground_state": {"method": "r²SCAN", "program": "dft", "energy_above_hull_meV_per_atom": 52, "magnetic_order": "ferromagnetic"}, "notes_on_the_results": {"notes": ["The free electrons' plasma energy is 4.01 eV (4.1 across c and 3.8 along c). The mean ε₁ first rises through zero at 0.61 eV, but with an ε₂ of 39 that is too damped to count as a plasmon. The lowest zero that is sharp, or has little loss, is the plasmon at 13.64 eV.", "Up to 8 eV, the mean ε₂ of the transitions between bands has local peaks of 44 at 1.0 eV and 6.8 at 5.1 eV. It is already over 1 at 0.3 eV, the lowest energy that is looked at, so no onset is given. A clear window, in which it stays under 1 just above the plasmon, is looked for only where the plasmon lies under 5 eV.", "Between 0.5 and 5 eV, a small sphere of it in water absorbs with its most prominent peak at 4.28 eV, where its cross-section for each volume is 67 μm² per μm³ and ε is −0.96 + 5.4i. The sphere's plasmon needs ε₁ near −3.5 and a small ε₂.", "From 5.63 eV to 5.87 eV, ε₁ is negative for one polarisation and positive for another, and that is the widest of several such stretches. But to count as hyperbolic it has to be larger in size than ε₂ in both, and no such range is 0.05 eV wide. Within that stretch it comes nearest at 5.71 eV, where ε is −0.31 + 5.0i across c and 0.34 + 5.1i along c."]}, "run_times": {"this_property": ["r²SCAN single point with independent-particle optics (8 atoms, 784 k-points, 196-point k-mesh for the optics, 128 bands, k·p interpolation between the k-points, spin-polarised): 2.4 min on 4 vCPUs (AMD EPYC)."]}}